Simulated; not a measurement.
{"series": "Capture at the (+3/+2) level of interstitials in wurtzite GaN", "what_changes": "the atom that is put in", "about": "These values are gathered from the members' own records, and the series may have further members that aren't given here. A pair of members is compared in the methods that have both. The methods disagree on it if two put it in opposite orders, each by more than any stated margin, and it's otherwise too close to tell if one is within that margin. Signs are counted likewise. A percentage is null where the mean size is within the margin. Agreement between methods doesn't show that they're right.", "quantities": [{"quantity": "the level above the valence band, in eV", "methods_and_checks": ["DFT, in supercells of 120 to 224 sites, with the screened hybrid HSE06, r²SCAN with 1/ε∞ of exact exchange (DD-r²SCAN), the middle-range hybrid HISS and plain r²SCAN. Each has its own band edges and its own curves, along the line between the two charges' minima. A small v is a vacancy. HSE06's levels passed their lab check, missing 55 measured ones, mostly in Si, Ge and GaN, by 0.13 eV on average (10% of the gap), while HISS's and r²SCAN's failed it. HSE06's differences within a host missed by 0.14 eV, nearly their own mean size, its only three in oxides were about 0.4 eV too shallow, and no gate oxide or silicon nitride was checked."], "members": [{"member": "Ti_i", "note": "Its own record has further notes.", "HSE06": 1.88, "DD-r²SCAN": 2.04, "HISS": 2.13, "r²SCAN": 1.38}, {"member": "Fe_i", "note": "It's outside the gap in r²SCAN.", "HSE06": 0.16, "r²SCAN": -0.1}, {"member": "Ga_i", "HSE06": 1.99, "DD-r²SCAN": 2.15, "HISS": 2.36}, {"member": "Mo_i", "HSE06": 1.56, "DD-r²SCAN": 1.83, "HISS": 1.96, "r²SCAN": 1.02}, {"member": "Rh_i", "HSE06": 0.97, "DD-r²SCAN": 1.1, "HISS": 1.17, "r²SCAN": 0.53}, {"member": "Ta_i", "note": "Its own record has further notes. In Ta_i(+3) the added Ta has taken a site of Ga, and the atom between the sites is the Ga that it ousted. In Ta_i(+2) the added Ta has taken a site of Ga, and the atom between the sites is the Ga that it ousted. The search for starts, in HSE06 or r²SCAN, met a state well under its own lowest Ta_i(+3), at this charge or another, in which the host had rearranged further or another defect had formed. That state wasn't taken as a start."}]}, {"quantity": "the mean of the two charges' relaxation energies, in eV", "methods_and_checks": ["DFT, in supercells of 120 to 224 sites, with the screened hybrid HSE06, r²SCAN with 1/ε∞ of exact exchange (DD-r²SCAN), the middle-range hybrid HISS and plain r²SCAN. Each has its own band edges and its own curves, along the line between the two charges' minima. A small v is a vacancy. These missed their lab check: 20 in HSE06, mostly in GaN, were too large by 0.17 eV on average (53% of their mean), as an offset and not a factor, though changes within a host were good to 28%."], "members": [{"member": "Ti_i", "note": "Its own record has further notes. r²SCAN's rests on an extended curve.", "HSE06": 0.92, "DD-r²SCAN": 0.96, "HISS": 1.02}, {"member": "Fe_i", "HISS": 0.56}, {"member": "Ga_i", "note": "HSE06's, DD-r²SCAN's and r²SCAN's rest on an extended curve.", "DD-r²SCAN": 0.86, "HISS": 0.9, "r²SCAN": 0.72}, {"member": "Mo_i", "HSE06": 0.71, "DD-r²SCAN": 0.75, "HISS": 0.77, "r²SCAN": 0.72}, {"member": "Rh_i", "HSE06": 0.83, "DD-r²SCAN": 0.83, "HISS": 0.9, "r²SCAN": 0.73}, {"member": "Ta_i", "note": "Its own record has further notes. In Ta_i(+3) the added Ta has taken a site of Ga, and the atom between the sites is the Ga that it ousted. In Ta_i(+2) the added Ta has taken a site of Ga, and the atom between the sites is the Ga that it ousted. r²SCAN's rests on an extended curve."}]}, {"quantity": "the classical barrier to capturing an electron, in eV, where the level is in the gap and the curves give one under 2.5", "methods_and_checks": ["DFT, in supercells of 120 to 224 sites, with the screened hybrid HSE06, r²SCAN with 1/ε∞ of exact exchange (DD-r²SCAN), the middle-range hybrid HISS and plain r²SCAN. Each has its own band edges and its own curves, along the line between the two charges' minima. A small v is a vacancy. These missed their lab check: half of 16 in HSE06 were 0.12 to 2.3 eV where the measured activation energy is under 0.09, so a high one doesn't show that the real capture is slow."], "members": [{"member": "Ti_i", "note": "Its own record has further notes. HSE06's, DD-r²SCAN's and r²SCAN's rest on an extended curve.", "HSE06": 0.04, "r²SCAN": 0.0}, {"member": "Fe_i", "note": "HSE06's is over 2.5."}, {"member": "Ga_i", "note": "HSE06's, DD-r²SCAN's, HISS's and r²SCAN's rest on an extended curve.", "HSE06": 0.05, "r²SCAN": 0.03}, {"member": "Mo_i", "note": "HSE06's, DD-r²SCAN's, HISS's and r²SCAN's rest on an extended curve."}, {"member": "Rh_i", "note": "HSE06's, DD-r²SCAN's, HISS's and r²SCAN's rest on an extended curve."}, {"member": "Ta_i", "note": "Its own record has further notes. In Ta_i(+3) the added Ta has taken a site of Ga, and the atom between the sites is the Ga that it ousted. In Ta_i(+2) the added Ta has taken a site of Ga, and the atom between the sites is the Ga that it ousted. HSE06's, DD-r²SCAN's and r²SCAN's rest on an extended curve.", "r²SCAN": 0.0}]}, {"quantity": "the classical barrier to capturing a hole, in eV, where the level is in the gap and the curves give one under 2.5", "methods_and_checks": ["DFT, in supercells of 120 to 224 sites, with the screened hybrid HSE06, r²SCAN with 1/ε∞ of exact exchange (DD-r²SCAN), the middle-range hybrid HISS and plain r²SCAN. Each has its own band edges and its own curves, along the line between the two charges' minima. A small v is a vacancy. These missed their lab check: half of 16 in HSE06 were 0.12 to 2.3 eV where the measured activation energy is under 0.09, so a high one doesn't show that the real capture is slow."], "members": [{"member": "Ti_i", "note": "Its own record has further notes. HSE06's, DD-r²SCAN's, HISS's and r²SCAN's rest on an extended curve."}, {"member": "Fe_i", "HSE06": 0.06, "DD-r²SCAN": 0.01, "HISS": 0.07}, {"member": "Ga_i"}, {"member": "Mo_i", "r²SCAN": 0.03}, {"member": "Rh_i", "HSE06": 0.01, "DD-r²SCAN": 0.03, "HISS": 0.03, "r²SCAN": 0.01}, {"member": "Ta_i", "note": "Its own record has further notes. In Ta_i(+3) the added Ta has taken a site of Ga, and the atom between the sites is the Ga that it ousted. In Ta_i(+2) the added Ta has taken a site of Ga, and the atom between the sites is the Ga that it ousted."}]}]}